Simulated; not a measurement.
{"formula": "C14H12N2O6Zn", "space_group": "C2/c", "property": "relaxed structure and formation energy", "method": {"name": "r²SCAN+rVV10", "program": "dft", "known_error": "On molecular and organic crystals with hydrogen in our tests, none with a Hubbard U, it put 14 formation energies 0.1 eV per atom below their measured enthalpies, and made volumes 5% too small, on average. Its competing phases and elements may have used any of our builds. Put on one zero, their energies agreed within 0.13 meV per atom in nine of ten, but about one magnetic run in fifty ended in another state."}, "notes": ["The hull is built from a list of measured and predicted phases of these elements, in the same method. Most of those were relaxed by a learned potential and then loosely by DFT, which in a few left the potential's cell as it was.", "The formation energy leaves out zero-point energy, which matters with so much hydrogen.", "An organic compound can lie far above the hull and still keep, since its bonds change only over high barriers.", "The groups are judged by their atoms' distances, and leave out bonds to metals.", "A label such as H1 counts that element's sites, in the structure's order.", "The formation energy is relative to N₂ molecules, H₂ molecules, hcp Zn, graphite and O₂ molecules.", "Our list of phases has no other structure of this formula, so none was compared.", "The gap in r²SCAN+rVV10 is typically 20 to 30% too narrow, by our tests."], "values": {"formation_energy_eV_per_atom": -0.395, "energy_above_hull_meV_per_atom": 207, "cohesive_energy_eV_per_atom": 5.09, "band_gap_eV": 2.0, "gap_is_direct": true, "least_direct_gap_eV": 2.0, "density_g_per_cm3": 1.91, "volume_Å3_per_atom": 9.16, "magnetic_order": "none", "covalent_groups_of_non_metals_per_formula_unit": {"C14H8N2O4": 1, "H2O": 2}, "dimensions_of_bonding": 1, "is_polar": false, "nearest_neighbours_Å": {"H–O": 0.98, "H–C": 1.08, "C–O": 1.25, "N–N": 1.26, "C–C": 1.38, "Zn–O": 1.96}, "neighbours": {"N": "1 N at 1.26 Å and 1 C at 1.41 Å (N–N–C 115°)", "H1 and H2": "1 O at 0.98 to 0.99 Å, facing 1 O at 1.62 to 1.72 Å (O–H···O 170 to 179°)", "H3, H4, H5 and H6": "1 C at 1.08 Å", "Zn": "6 O (2 at 1.96, 2 at 1.98 and 2 at 2.61 Å)", "C1": "2 O at 1.25 and 1.29 Å (120° apart) and 1 C at 1.48 Å", "C2": "3 C (2 at 1.40 and 1 at 1.48 Å)", "C3, C4, C5 and C6": "1 H at 1.08 Å and 2 C at 1.38 to 1.40 Å (C–C–C 119 to 121°)", "C7": "2 C at 1.40 Å and 1 N at 1.41 Å", "O1": "2 H at 0.98 and 0.99 Å (110° apart) and 1 Zn at 1.96 Å", "O2": "1 C at 1.25 Å and 1 Zn at 2.61 Å (C–O–Zn 78°)", "O3": "1 C at 1.29 Å and 1 Zn at 1.98 Å (C–O–Zn 106°)"}, "shortest_distances_of_other_pairs_Å": {"Zn–C": 2.65}, "lowest_mixture_of_other_formulas": [{"formula": "(NH4)2CO3·H2O", "space_group": "Pnma", "share_of_atoms": 0.486, "formation_energy_eV_per_atom": -0.855, "structure_is_from": "OQMD"}, {"formula": "C", "share_of_atoms": 0.371}, {"formula": "H2O", "space_group": "R-3", "share_of_atoms": 0.086, "formation_energy_eV_per_atom": -1.067, "structure_is_from": "the Materials Project"}, {"formula": "ZnO", "space_group": "P6_3mc", "share_of_atoms": 0.057, "formation_energy_eV_per_atom": -1.665, "structure_is_from": "the Materials Project"}], "energy_above_that_mixture_meV_per_atom": 207}, "structure": {"cell": {"a": 21.91, "b": 4.849, "c": 12.077, "beta": 91.23}, "sites": [["N", "8f", 0.2503, 0.1966, 0.4526], ["H", "8f", 0.0374, 0.2604, 0.4328], ["H", "8f", 0.0511, 0.1012, 0.3182], ["H", "8f", 0.0839, 0.1591, 0.944], ["H", "8f", 0.1606, 0.0803, 0.2722], ["H", "8f", 0.161, 0.5091, 0.8993], ["H", "8f", 0.2366, 0.4393, 0.2291], ["Zn", "4e", 0, 0.5481, 0.25], ["C", "8f", 0.0722, 0.1223, 0.6373], ["C", "8f", 0.118, 0.0917, 0.11], ["C", "8f", 0.1185, 0.2142, 0.0051], ["C", "8f", 0.1607, 0.1741, 0.1908], ["C", "8f", 0.1612, 0.4134, 0.9802], ["C", "8f", 0.2034, 0.3742, 0.1667], ["C", "8f", 0.2041, 0.4949, 0.0616], ["O", "8f", 0.0372, 0.2751, 0.3506], ["O", "8f", 0.0384, 0.2353, 0.5665], ["O", "8f", 0.0682, 0.186, 0.7407]], "relaxed_in": "r²SCAN+rVV10", "before_relaxation": {"source": "a measured one from the Crystallography Open Database", "space_group": "C2/c", "cell": {"a": 22.392, "b": 4.931, "c": 12.185, "beta": 90.3}, "sites": [["N", "8f", 0.2496, 0.2046, 0.454], ["H", "8f", 0.037, 0.293, 0.416], ["H", "8f", 0.0458, 0.1726, 0.3143], ["H", "8f", 0.096, 0.1394, 0.9503], ["H", "8f", 0.1599, 0.1179, 0.2578], ["H", "8f", 0.1651, 0.4768, 0.9075], ["H", "8f", 0.2286, 0.4492, 0.215], ["Zn", "4e", 0, 0.5805, 0.25], ["C", "8f", 0.0746, 0.1126, 0.6402], ["C", "8f", 0.1203, 0.0963, 0.109], ["C", "8f", 0.1224, 0.2023, 0.0038], ["C", "8f", 0.1606, 0.1897, 0.1873], ["C", "8f", 0.164, 0.4039, 0.9779], ["C", "8f", 0.202, 0.3879, 0.1617], ["C", "8f", 0.2038, 0.4943, 0.0579], ["O", "8f", 0.0329, 0.3, 0.3504], ["O", "8f", 0.0438, 0.2331, 0.5705], ["O", "8f", 0.0681, 0.1593, 0.7428]]}}, "measured": ["Measured at 295 K: a = 22.392 Å, b = 4.931 Å, c = 12.185 Å and β = 90.30° (Liu and Xu, Acta Crystallographica E, 2009; COD 2221731). The relaxed volume is 4.7% smaller. In the measured cell, the relaxed fractional coordinates put every atom but H within 0.16 Å of its measured place, and every H within 0.38 Å. A measured place of H is often rough, above all where it was found with X-rays, which hardly see H and put it too near the atom that it is bonded to. One N atom's nearest N in the measured crystal lies at 1.21 Å, and in the relaxed one those two lie 1.26 Å apart. Either the calculation or the measurement may be at fault, since published coordinates are often much less sure than the cell."], "notes_on_the_results": {"notes": ["DFT reaches this structure both by itself and after a learned potential has taken the relaxation's first steps. No distortion of lower symmetry was looked for, except any that an order of spins or orbitals brings, so the crystal may be unstable against one.", "The strongest bonds, judged by their lengths, form chains, and the shortest contact between those is H–O at 1.62 Å. Between atoms other than H it is O–O at 2.61 Å.", "No moments survive from a start with parallel spins.", "The band gap is direct, at the zone-boundary point k = (0.5, 0.5, 0). The valence bands are as high at Γ, to within 0.01 eV. The conduction bands are as low at the zone-boundary point k = (0.5, 0.5, −0.5), to within 0.01 eV. Here k is in the reciprocal axes of the conventional cell."]}, "run_times": {"relaxation_and_ground_state": ["The learned potential PET-MAD, first guess at the structure, which DFT may not use (70 atoms): 60 s on 4 vCPUs (AMD EPYC).", "r²SCAN+rVV10 single point, 2 runs (70 atoms, 25 k-points, spin-polarised): 10 to 19 s each on 16 vCPUs (AMD EPYC).", "r²SCAN+rVV10 relaxation, 4 runs (70 atoms): from 17 s (10 k-points, 6 steps) to 37 s (25 k-points, 11 steps) on 16 vCPUs (AMD EPYC), summing to 97 s.", "r²SCAN+rVV10 single point with band energies, 2 runs (70 atoms, 25 k-points): 14 s (bands at 20 k-points) and 15 s (bands at 30 k-points) on 16 vCPUs (AMD EPYC).", "Together these used 45 vCPU-minutes."]}}